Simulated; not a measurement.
{"formula": "Ti3ZnAl", "space_group": "Cmcm", "property": "a calculation that gave no result", "of": {"calculation": "magnetocrystalline anisotropy", "settings": {"functional": "r2SCAN", "self-consistent": false}}, "method": {"name": "magnetocrystalline anisotropy, for the crystal as relaxed in r²SCAN", "program": "dft"}, "notes": ["The remaining notes are on the crystal's structure and ground state.", "r²SCAN can give a metal moments that are too large, or that the real one lacks, and can choose the wrong order."], "structure": {"cell": {"a": 3.889, "b": 21.329, "c": 3.891}, "sites": [["Ti", "4c", 0, 0.0516, 0.25], ["Ti", "4c", 0, 0.2503, 0.25], ["Ti", "4c", 0, 0.4476, 0.25], ["Zn", "4c", 0, 0.8477, 0.25], ["Al", "4c", 0, 0.652, 0.25]], "relaxed_in": "r²SCAN", "starting_structure": "a calculated one from the Alexandria database"}, "ground_state": {"method": "r²SCAN", "program": "dft", "energy_above_hull_meV_per_atom": 23, "magnetic_order": "antiferromagnetic"}, "notes_on_the_results": {"notes": ["The anisotropy is not settled, since the spins' response to spin–orbit coupling could not be solved."]}, "run_times": {"this_calculation": ["r²SCAN single point with force-theorem magnetic anisotropy, stopped by an error (20 atoms, 200 k-points, spin-polarised): 1.7 min on 16 vCPUs (AMD EPYC)."]}}